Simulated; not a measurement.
{"formula": "InGaS2", "space_group": "I4/mcm", "property": "plasma frequency and Fermi velocity", "method": {"name": "r²SCAN", "program": "The DFT code and BoltzTraP2 26.3.1", "known_error": "In our tests on 28 metals, its plasma frequencies missed the measured ones by 13% in the median and were mostly too high, most of all in the magnets Fe and FeSn, at 1.7 and 2.6 times the measured."}, "notes": ["BoltzTraP2 interpolated the bands from 349 irreducible k-points. The sums over the Fermi surface are at 300 K, without spin–orbit coupling. The plasma frequency is Drude's, unscreened. All electrons are taken to have one mean free path λ, which isn't calculated. Correlations that make electrons heavier are left out."], "caution": "Some of these results are doubtful; see the notes after them.", "structure": {"cell": {"a": 7.892, "c": 5.907}, "sites": [["In", "4c", 0, 0, 0], ["Ga", "4b", 0, 0.5, 0.25], ["S", "8h", 0.156, 0.656, 0]], "relaxed_in": "r²SCAN", "starting_structure": "a calculated one from the Alexandria database"}, "values": {"plasma_frequency_eV": 0.72, "rms_fermi_velocity_1e5_m_per_s": 4.03, "resistivity_times_mean_free_path_1e-16_ohm_m2": 470, "lowest_plasma_frequency_eV": 0.5, "highest_plasma_frequency_eV": 1.03, "resistivity_times_mean_free_path_along_best_axis_1e-16_ohm_m2": 317, "resistivity_times_mean_free_path_along_worst_axis_1e-16_ohm_m2": 619}, "ground_state": {"method": "r²SCAN", "program": "dft", "energy_above_hull_meV_per_atom": 19, "magnetic_order": "none"}, "notes_on_the_results": {"notes": ["The plasma frequency is 0.50 eV in the ab plane and 1.03 along c, with a root mean square of 0.72. On their own k-mesh, these sums have 0.028 states per eV and atom at the Fermi level.", "The resistivity times λ is 619 × 10⁻¹⁶ Ω m² in the ab plane and 317 along c, with a harmonic mean of 470.", "In this method it has few carriers, whose number rests on a slight overlap of the bands, so these figures are only rough."]}, "run_times": {"this_property": ["r²SCAN single point with band energies, 2 runs (8 atoms, 256 k-points): 11 s (bands at 59 k-points) and 14 s (bands at 126 k-points) on 4 vCPUs (AMD EPYC).", "r²SCAN single point with band energies, 3 runs (8 atoms, 256 k-points): from 10 s (bands at 349 k-points) to 13 s (bands at 320 k-points) on 16 vCPUs (AMD EPYC), summing to 35 s.", "BoltzTraP2, band interpolation and Boltzmann transport, 3 runs (8 atoms, 2 bands): from 3 s (59 irreducible k-points) to 3 s (349 irreducible k-points) on 4 vCPUs (AMD EPYC), summing to 9 s.", "Together these used 12 vCPU-minutes."]}}